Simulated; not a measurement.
{"formula": "La2TiIr4P3", "space_group": "P-4m2", "property": "magnetic moments under pressure", "method": {"name": "r²SCAN, from cells of slightly less and more volume with the shape and atoms relaxed, at 0 K", "program": "dft", "known_error": "In our tests of r²SCAN on three strongly magnetic metals, the net moment's fall with pressure was within 12% of the measured one in two of them, but three times too small in YFe₂, and in 29 crystals whose d ln m/d ln V was 1 or more, another meta-GGA found no magnetic order in half, and typically differed by a factor of two in the rest."}, "notes": ["The values leave out spin–orbit coupling."], "caution": "The crystal's structure or ground state is in some doubt; see the notes after the results.", "values": {"log_moment_slope_with_log_volume": null, "hydrostatic_bulk_modulus_GPa": 181}, "structure": {"cell": {"a": 4.097, "c": 10.35}, "sites": [["La", "2g", 0, 0.5, 0.2552], ["Ti", "1a", 0, 0, 0], ["Ir", "1c", 0.5, 0.5, 0.5], ["Ir", "1d", 0, 0, 0.5], ["Ir", "2g", 0, 0.5, 0.8628], ["P", "1b", 0.5, 0.5, 0], ["P", "2g", 0, 0.5, 0.6323]], "relaxed_in": "r²SCAN", "starting_structure": "a calculated one from the Alexandria database"}, "ground_state": {"method": "r²SCAN", "program": "dft", "energy_above_hull_meV_per_atom": 113, "magnetic_order": "antiferromagnetic", "kind_of_order_is_decided_in_this_method": false}, "notes_on_the_results": {"notes": ["With 2% less and more volume (steps of 0.02 in ln V), and the shape and atoms relaxed, in the same magnetic order, the pressure changes by +3.79 and −3.45 GPa, which is a bulk modulus of 181 GPa. Each 1% of volume changes a by 0.33% and c by 0.34%.", "The moments are too weak for a slope, at 0.039 μB per atom. From the squeezed cell to the stretched one, the integral of the spin density's size is 0.034, 0.039 and 0.044 μB per atom.", "The remaining notes are on the crystal's structure and ground state.", "The magnetic order is undecided, since the lowest states are too close to rank with confidence. Only some starts reach its moments, and DFT often gives such a metal moments that the real one lacks, so this one's may not be real.", "The moments vanish in a run with spin–orbit coupling, so the magnetic order that is given may exist only without it."]}, "run_times": {"this_property": ["r²SCAN relaxation in a fixed cell, 8 runs (20 atoms, 280 k-points, spin-polarised): from 3.6 min (4 steps) to 10 min (5 steps) on 16 vCPUs (Intel Xeon), summing to 51 min."]}}